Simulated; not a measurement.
{"formula": "Ba7Ge(BO3)6", "space_group": "R-3", "property": "spin–orbit splittings at the band edges", "method": {"name": "r²SCAN with spin–orbit coupling", "program": "dft", "known_error": "In our tests on 11 semiconductors with no atom heavier than tellurium, r²SCAN's split-off energies were typically 5% under the measured ones (in Carrier and Wei, arXiv:cond-mat/0403409), while its gaps are usually too narrow, and its spin splittings have had only one test against measurement (Sakano et al., arXiv:1205.3005)."}, "notes": ["The bands, and so the gap, were made self-consistent with spin–orbit coupling, with no atom moved.", "The crystal has an inversion, which with time reversal keeps every level twofold, so no band's spins are split.", "Coordinates of k are in the reciprocal axes of the conventional cell.", "The remaining notes are on the crystal's structure and ground state.", "The gap in r²SCAN is typically 20 to 30% too narrow, by our tests."], "structure": {"cell": {"a": 13.019, "c": 9.494}, "sites": [["Ba", "3a", 0, 0, 0], ["Ba", "18f", 0.0362, 0.4694, 0.2989], ["Ge", "3b", 0, 0, 0.5], ["B", "18f", 0.0575, 0.1856, 0.2571], ["O", "18f", 0.0101, 0.2532, 0.212], ["O", "18f", 0.0285, 0.1375, 0.3948], ["O", "18f", 0.0338, 0.8643, 0.1776]], "relaxed_in": "r²SCAN", "starting_structure": "a guess, made by putting other elements into another crystal's structure, and relaxing or resizing it with learned potentials"}, "values": {"r²SCAN_gap_without_the_coupling_eV": 4.66, "r²SCAN_gap_with_the_coupling_eV": 4.66, "valence_top_at": "near k = (0.17, 0.5, 0.17)", "conduction_bottom_at": "Γ", "valence_spin_splitting_meV": 0, "valence_spin_splitting_coefficient_α_eV_Å": 0, "conduction_spin_splitting_meV": 0, "conduction_spin_splitting_coefficient_α_eV_Å": 0}, "ground_state": {"method": "r²SCAN", "program": "dft", "energy_above_hull_meV_per_atom": 9, "magnetic_order": "none"}, "notes_on_the_results": {"notes": ["Without the coupling, neither edge is a threefold level that lies clear of the other bands, so no split-off energy is given."]}, "run_times": {"this_property": ["r²SCAN+SOC single point with band energies (32 atoms, 3×3×3 k-mesh, with a search for the band edges over many further k-points): 28 s on 16 vCPUs (AMD EPYC)."]}}